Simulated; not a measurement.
{"formula": "ZnSb2O4", "space_group": "P4_2/mbc", "property": "lattice thermal conductivity", "of": {"temperature_K": 600}, "method": {"name": "the phonons' Boltzmann equation with three-phonon, four-phonon and isotope scattering, and wave-like tunnelling between branches, on forces from r²SCAN", "program": "The DFT code, phono3py 4.13 and FourPhonon 1.3, with our own scripts for the force constants", "known_error": "In our tests near 300 K, some in PBEsol, crystals that were too anharmonic for this method or had imaginary modes came out at 0.3 to 4 times the measured value."}, "notes": ["An element's sites are numbered in the order in which the structure lists them.", "Wavevectors q are in the reciprocal axes of the conventional cell.", "The values leave out spin–orbit coupling.", "The remaining notes are on the crystal's structure and ground state.", "The gap in r²SCAN is typically 20 to 30% too narrow, by our tests."], "caution": "Some of these results are doubtful; see the notes after them.", "structure": {"cell": {"a": 8.559, "c": 5.949}, "sites": [["Zn", "4d", 0, 0.5, 0.25], ["Sb", "8h", 0.1633, 0.1782, 0], ["O", "8g", 0.1806, 0.6806, 0.25], ["O", "8h", 0.138, 0.4043, 0]], "relaxed_in": "r²SCAN", "starting_structure": "a measured one from the Crystallography Open Database"}, "values": {"conductivity_W_per_m_K": null}, "ground_state": {"method": "r²SCAN", "program": "dft", "energy_above_hull_meV_per_atom": 0, "magnetic_order": "none"}, "notes_on_the_results": {"notes": ["The conductivity isn't settled, since at 600 K the calculated widths of its phonons are on average 8.3% of their frequencies, and we trust this perturbation theory only up to 8%. Without four-phonon scattering, whose calculated rates are unsure once they are so high, the mean width would be 5.3%. The fitted force constants give no imaginary phonon.", "The solution itself came to 1.15 W/(m K), as a mean over directions. That and the figures below may be far off, and count as no values. In our tests, crystals that were too anharmonic mostly came out at 0.4 to 0.9 times their measured conductivities, but CuI at 4 times. The force constants were fitted to the forces in 50 randomly displaced supercells, with Born charges found by perturbation theory with r²SCAN.", "By direction, the solution came to 0.98 W/(m K) in the plane of a and b, and 1.50 along c.", "The heat capacity is 2.50 MJ/(m³ K). In displacements as large as classical thermal motion's, the cubic forces are 23% of the harmonic ones. The strongest bonds set that figure, which says little of a loosely held atom. Over all the modes, most of which carry little heat, the phonons' widths are on average 8.3% of their frequencies, and would be 5.3% without four-phonon scattering. Four-phonon collisions make 35% of the scattering of those that carry the heat.", "Half of the heat is carried by phonons below 53 cm⁻¹, and nine tenths below 359, in a spectrum that reaches 739 and whose widest gap runs from 513 to 568. Half is carried by free paths of over 2.0 nm, in modes that hold 2.9% of the heat capacity. Half is carried by phonons that are faster than 1.8 km/s, and half by those that live longer than 1.6 ps. These medians follow whichever modes still carry the heat, so more scattering can raise them.", "By frequency, in steps of 50 cm⁻¹ from zero, the shares of the heat are 48, 14, 9, 8, 5, 2, 4, 3, 1 and 1%, with 5% above 500. By branch, counted from the lowest at each wavevector, the first 6 carry 20, 16, 14, 3, 1 and 1%, and the other 78 together 47%.", "These are the 8 modes with the largest shares of the heat on this mesh of 225 wavevectors, each with its number of equivalent wavevectors, its frequency, speed and lifetime, and their joint share: branch 3 at q = (1/5, 0, 0), ×4, 25 cm⁻¹, 3.1 km/s, 6.3 ps, 3.1%; branch 3 at q = (0, 0, 1/9), ×2, 29 cm⁻¹, 4.5 km/s, 8.0 ps, 3.0%; branch 1 at q = (2/5, 1/5, 1/9), ×16, 27 cm⁻¹, 2.4 km/s, 4.1 ps, 2.8%; branch 1 at q = (1/5, 0, 1/9), ×8, 21 cm⁻¹, 2.0 km/s, 8.2 ps, 2.7%; branch 2 at q = (1/5, 0, 0), ×4, 18 cm⁻¹, 2.3 km/s, 9.2 ps, 2.5%; branch 2 at q = (1/5, 1/5, 1/9), ×8, 30 cm⁻¹, 2.3 km/s, 6.3 ps, 2.4%; branch 1 at q = (2/5, 1/5, 0), ×8, 26 cm⁻¹, 2.7 km/s, 5.1 ps, 2.4%; branch 2 at q = (1/5, 0, 1/9), ×8, 21 cm⁻¹, 2.1 km/s, 6.4 ps, 2.2%. The modes nearest Γ also stand for the longer waves that the mesh misses, so their shares, and those of the lowest frequencies, depend on the mesh. The four-phonon rates are sampled at random, so the lifetime and share of a mode that is scattered mostly that way can be far off.", "It would be 43% higher without four-phonon scattering, the same with one isotope of each element, and the same by relaxation times, which treat every collision as resisting the flow. Tunnelling between modes gives 43% of it, or 0.49 W/(m K), which is left out of the shares of the heat above. Our own correction for the longest sound waves, which phono3py's mesh samples poorly, gives 5% of the conductivity. In grains of 100 nm, whose walls scatter every phonon, it is 1.11 W/(m K), or 97% as much. Of the heat in those grains, tunnelling aside, half is carried below 62 cm⁻¹ and nine tenths below 368, and the lowest three branches carry 46%. With the bulk crystal's tunnelling, the conductivity within such a grain is 0.94 W/(m K) along a, 0.94 along b and 1.45 along c. Tunnelling isn't calculated again for the mean values without four-phonon scattering, with one isotope of each element and in grains, but is held at 0.49 W/(m K).", "By the fitted force constants, the lowest optical mode at Γ is 52 cm⁻¹, moving the atoms mostly along c, with 84% of its kinetic energy on Sb and 13% on O (12% on O1); and the lowest mode of the waves that double the cell, at M, is 23 cm⁻¹, moving the atoms mostly perpendicular to c, with 58% of its kinetic energy on Sb, 27% on Zn and 15% on O. Under 40 cm⁻¹ the fit can be off by tens of cm⁻¹, and can hide a weak instability.", "At 600 K its phonons are strongly damped. Heat then also shifts their frequencies, which is left out, and can change the value by a third or more.", "A separate calculation of its harmonic spectrum, by frozen waves, found no imaginary mode at its own wavevectors.", "The remaining notes are on the crystal's structure and ground state.", "Learned potentials relaxed some other structures of this formula and put them higher, and DFT didn't calculate them, so one may still be lower."]}, "run_times": {"this_property": ["Drawing of randomly displaced supercells: 3 s on 4 vCPUs (AMD EPYC).", "r²SCAN single point, 50 runs: from 9 s (84 atoms, 4 k-points) to 35 s (140 atoms, 4 k-points) on 16 vCPUs (AMD EPYC), summing to 18 min.", "r²SCAN single point, 4 runs (84 atoms, 2 k-points): 18 to 20 s each on 4 vCPUs (AMD EPYC), summing to 78 s.", "r²SCAN DFPT permittivity and Born charges with their ground state (28 atoms, 24 k-points, further k-points of its own for the field's response): 31 s on 16 vCPUs (AMD EPYC).", "phono3py and FourPhonon, phonon Boltzmann transport with three-phonon scattering and randomly sampled four-phonon processes, after a fit of force constants to given forces (28 atoms, 225 three-phonon q-points): 4.5 min on 16 vCPUs (AMD EPYC).", "Together these used 6.1 vCPU-hours."]}}